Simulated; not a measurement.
{"formula": "HfZrGe4", "space_group": "Amm2", "property": "orbital make-up of the electronic states", "method": {"name": "r²SCAN, with Löwdin's projections of the states", "program": "our DFT code", "known_error": "In our tests on 61 crystals, our DFT code and VASP agreed within 0.05 eV on a centre and 1 point on a share nine times in ten, but another choice of orbitals often changes a share by 10 to 60% of itself, and typically moves a centre by 0.1 eV, or by 0.3 for an early metal's d and 0.7 for a metal's p."}, "notes": ["Our DFT code projects the states on free atoms' orbitals, made orthogonal by Löwdin's method, and our own script averages over energy, so counts and shares are approximate.", "A shell's centre is the mean energy of the middle 80% of its filled states, over all its element's atoms, and its marks are the means around their 10% and 90% points. Its count includes its share of the bonds, so a formally empty shell has one too.", "Energies are from the Fermi level, and states are counted down to −17 eV. A shell may have gaps between its marks, so its centre is a mean and needn't be a level. Weight in a distant band can pull a mark far out, and the centre too.", "Densities of states are of both spins, and are converged to about 5%, except beside narrow peaks and in dips. Those at the Fermi level are averaged over about 0.1 eV, so beside a steep edge they take in its tail.", "The rest of the states lies in shells that aren't named, such as most elements' outer s, or in no orbital, as between the atoms. Most metals' empty p shells aren't projected on, so their neighbours' counts and shares take in part of that weight.", "These states are calculated without spin–orbit coupling, which would split Hf 5d."], "structure": {"cell": {"a": 3.758, "b": 3.8, "c": 15.142}, "sites": [["Hf", "2a", 0, 0, 0], ["Zr", "2b", 0.5, 0, 0.2127], ["Ge", "2a", 0, 0, 0.3573], ["Ge", "2a", 0, 0, 0.6629], ["Ge", "2b", 0.5, 0, 0.5465], ["Ge", "2b", 0.5, 0, 0.8569]], "relaxed_in": "r²SCAN", "starting_structure": "a calculated one, made by putting other elements into a structure from the Materials Project or the Crystallography Open Database and relaxing it with the learned potential PET-OMat"}, "values": {"filled_shells": {"Hf 5d": {"electrons_per_atom": 3.2, "centre_eV": -3.25, "lower_mark_eV": -8.7, "upper_mark_eV": -1.0}, "Zr 4d": {"electrons_per_atom": 3.2, "centre_eV": -2.94, "lower_mark_eV": -7.8, "upper_mark_eV": -0.9}, "Ge 4s": {"electrons_per_atom": 1.3, "centre_eV": -9.21, "lower_mark_eV": -12.1, "upper_mark_eV": -4.3}, "Ge 4p": {"electrons_per_atom": 2.7, "centre_eV": -3.97, "lower_mark_eV": -9.0, "upper_mark_eV": -1.6}}, "states_at_the_fermi_level_per_eV_per_atom": 0.27, "mean_states_per_eV_per_atom_in_ranges_from_the_fermi_level": {"−1.5 to 0 eV": 0.25, "−0.3 to 0 eV": 0.16, "0 to 0.3 eV": 0.37, "0 to 1.5 eV": 0.43}, "shares_at_the_fermi_level_percent": {"Ge 4p": 35, "Zr 4d": 25, "Hf 5d": 22, "Ge 4s": 13, "the rest": 4}, "states_at_the_fermi_level_per_eV_per_atom_of_its_element": {"Hf 5d": 0.35, "Zr 4d": 0.4, "Ge 4s": 0.052, "Ge 4p": 0.14}}, "ground_state": {"method": "r²SCAN", "program": "our DFT code", "energy_above_hull_meV_per_atom": 0, "magnetic_order": "none"}, "notes_on_the_results": {"notes": ["Within 1.5 eV of the Fermi level the density of states, per eV and atom and averaged over about 0.1 eV, is highest (0.59) at the upper end of that range. Within 1.5 eV of the Fermi level it is lowest (0.11) at −0.25 eV."]}, "run_times": {"this_property": ["Our DFT code, r²SCAN single point with density of states (6 atoms, 10×10×10 k-mesh, 18×18×18 k-mesh for the density of states): 58 s on 16 vCPUs (AMD EPYC)."]}}